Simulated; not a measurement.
{"material": "Cu₃Au(111) on ZnO(10−10) (wurtzite structure)", "family": "metal films on oxides and halides", "design": {"metal": "Cu3Au(111)", "substrate": "ZnO(10-10)"}, "interface": "Cu₃Au(111) on ZnO(10−10) (wurtzite structure)", "metal_structure": "L1₂", "model": "A clean film on a clean face, at 0 K. It is strained to a common cell with at least six of its atoms to a layer, and never to a smaller one or a multiple of that, even where the two lattices match, so it usually meets the face at many different sites. The work of adhesion is the work to part them, or twice the metal's surface energy if that is less. The contact angle follows from it by the Young–Dupré equation.", "method": "r²SCAN+rVV10 with PAW at 450 eV, in the DFT code. The learned potential PET-MAD searched for the face's reconstruction and the film's placing, and DFT relaxed the lowest that it found, with the ceramic's lower half held and the film's outer layers rigid. There is no dipole correction. Each material's crystal and surface energy, and an insulator's band edges, were calculated once beforehand, and aren't among this design's timed runs.", "check_against_measurements": {"summary": "The work of adhesion was compared with published wetting, mostly read at second hand (Harding 1970, Ogino 1973, Li 1992, Gladkikh 2015, and others). Nearly all is of liquid drops, whose works were divided by 0.78, the median ratio of the liquids' measured tensions to the calculated surface energies. On 46 pairs, changes were 0.73 J/m² off, against 0.84 for predicting none, but changes of substrate alone were no better than predicting none, and Fe, Co and Ni on silica came out about 1 J/m² too low. So the least change is supported only for a change of metal. A single contact angle, fitted to all pairs, does better, at 0.60. Pairs that reacted in the laboratory were left out, though some are allowed here, such as Ti on MgO. The angle was not scored, and the height and the barrier are unchecked. Three pairs that were found later, on Y₂O₃ and BaTiO₃, were missed by 0.4 to 0.6 J/m², and leave those figures nearly as they are. Only 16 of the listed crystals were compared, so the rest are unchecked, as are films of Sb, Bi and compounds.", "properties": {"work of adhesion": {"bar": "missed, with an error in a change of 0.73 J/m² where at most 0.45 was allowed, and 73% of signs right where 80% were needed", "least_change_taken_as_resolved": "0.8 J/m²"}}, "failed": {"a work of adhesion's change between two substrates": "an error in a change of 0.68 J/m², against a bar of 0.45 and 0.60 for predicting no change"}}, "known_limit": "The work to part is the strained film's, while the metal's surface energy is the unstrained one. The contact angle, the cap on the work of adhesion and any interface energy therefore mix the two, and may be biased where the strain changes the film's area by over 5%, as it does in this cell. The size of that bias wasn't calculated.", "warnings": ["A barrier below about 1 eV may be no barrier at all, since r²SCAN's Fermi level stops near its own conduction edge, which lies up to 0.8 eV below HSE06's.", "The film is perfectly ordered, and none of its elements is let gather at a face. Its contact angle is only formal."], "work_of_adhesion_J_per_m2": 1.49, "work_to_part_J_per_m2": 1.49, "work_to_part_before_sides_relax_J_per_m2": 1.96, "work_to_part_by_PET_MAD_J_per_m2": 1.14, "given_back_as_sides_relax_J_per_m2": {"film": 0.14, "ceramic": 0.34}, "contact_angle_degrees": 95, "metal_surface_energy_J_per_m2": 1.63, "ceramic_surface_energy_mean_of_both_faces_J_per_m2": 1.3, "first_layer_above_highest_ceramic_atom_angstrom": 2.11, "first_layer_to_nearest_ceramic_atom": {"Au–Zn": {"least_angstrom": 2.59, "mean_angstrom": 2.7, "film_atoms": 2, "film_atoms_near_the_least": 2, "near_means_within_angstrom": 0.35}, "Au–O": {"least_angstrom": 2.91, "mean_angstrom": 2.93, "film_atoms": 2, "film_atoms_near_the_least": 2, "near_means_within_angstrom": 0.35}, "Cu–Zn": {"least_angstrom": 2.45, "mean_angstrom": 2.77, "film_atoms": 6, "film_atoms_near_the_least": 3, "near_means_within_angstrom": 0.35}, "Cu–O": {"least_angstrom": 2.06, "mean_angstrom": 2.67, "film_atoms": 6, "film_atoms_near_the_least": 3, "near_means_within_angstrom": 0.35}}, "in_the_top_angstrom_of_a_cell_of_the_bare_face": "2 O and 2 Zn", "area_angstrom2": 50.3, "film_principal_strains": [0.063, -0.0113], "angle_as_laid_between_film_shortest_in_plane_bond_and_face_shortest_repeat_degrees": 28.2, "k_mesh": [5, 3, 1], "electron_barrier_with_HSE06_edges_eV": 0.35, "ceramic_HSE06_gap_on_its_mesh_eV": 2.56, "barrier_range_over_the_middle_atoms_eV": 0.42, "barrier_definition": "The bulk's HSE06 conduction edge, lined up on the electrostatic potential at the slab's middle atoms, less the slab's r²SCAN+rVV10 Fermi level. The range is the span of those atoms' line-ups. That span is between single sites of a thin, relaxed slab, and isn't the mean's error. In 173 test designs the innermost atoms alone moved the mean by at most about 0.25 eV.", "bulk_HSE06_and_r2SCAN_edges_seconds_on_16_CPUs": 14, "crystals": ["Cu₃Au is indexed in Pm-3m, with a = 3.716 Å, as DFT relaxed it. It started from the Crystallography Open Database's entry 9013496, which PET-MAD relaxed first."], "structure_relaxed_by_PET_MAD": {"cell_angstrom": [[0.0, 5.195, 0.0], [-9.676, 0.0, 0.0], [0.0, 0.0, 26.018]], "elements": ["Zn", "Zn", "Zn", "O", "O", "O", "Zn", "Zn", "Zn", "O", "O", "O", "Zn", "Zn", "Zn", "O", "O", "O", "Zn", "Zn", "Zn", "O", "O", "O", "Zn", "Zn", "Zn", "O", "O", "O", "Zn", "Zn", "Zn", "O", "O", "O", "Cu", "Cu", "Cu", "Cu", "Cu", "Cu", "Au", "Au", "Cu", "Cu", "Cu", "Cu", "Cu", "Cu", "Au", "Au", "Cu", "Cu", "Cu", "Cu", "Cu", "Cu", "Au", "Au", "Cu", "Cu", "Cu", "Cu", "Cu", "Cu", "Au", "Au"], "positions_angstrom": [[-3.228, 0.166, 5.77], [-0.003, 0.166, 5.77], [-6.453, 0.166, 5.77], [-3.225, 1.986, 5.5], [-9.675, 1.986, 5.5], [-6.45, 1.986, 5.5], [-4.837, 2.583, 6.318], [-1.612, 2.583, 6.318], [-8.062, 2.583, 6.318], [-4.84, 4.55, 6.381], [-1.615, 4.55, 6.381], [-8.066, 4.55, 6.381], [-4.838, 0.002, 8.28], [-1.613, 0.002, 8.28], [-8.063, 0.002, 8.28], [-4.838, 1.973, 8.28], [-1.613, 1.973, 8.28], [-8.063, 1.973, 8.28], [-3.232, 2.591, 9.167], [0.005, 2.594, 9.162], [-6.451, 2.604, 9.168], [-3.222, 4.567, 9.198], [-0.003, 4.568, 9.196], [-6.451, 4.585, 9.239], [-3.192, 5.161, 11.079], [-0.033, 5.175, 11.069], [-6.444, 5.2, 11.133], [-3.27, 1.941, 11.054], [0.049, 1.953, 11.049], [-6.461, 1.982, 11.06], [-4.869, 2.599, 12.016], [-1.613, 2.502, 11.889], [-8.042, 2.628, 12.011], [-4.789, 4.579, 12.028], [-1.606, 4.461, 12.002], [-8.112, 4.619, 12.038], [-4.113, 7.37, 14.328], [-8.704, 5.016, 13.971], [-6.341, 6.163, 14.216], [-11.209, 3.868, 14.018], [-4.173, 4.877, 13.99], [-9.002, 7.655, 14.311], [-6.483, 3.493, 14.195], [-11.313, 6.417, 14.171], [-5.55, 4.925, 16.252], [-10.455, 7.548, 16.32], [-7.993, 3.661, 16.291], [-3.135, 6.223, 16.298], [-5.595, 7.551, 16.34], [-10.359, 4.93, 16.175], [-8.004, 6.229, 16.25], [-3.122, 3.674, 16.196], [-7.122, 7.544, 18.373], [-11.96, 4.947, 18.373], [-4.704, 3.648, 18.373], [-9.541, 6.246, 18.373], [-7.122, 4.947, 18.373], [-11.96, 7.544, 18.373], [-4.704, 6.246, 18.373], [-9.541, 3.648, 18.373], [-3.897, 7.544, 20.518], [-8.735, 4.947, 20.518], [-6.316, 6.246, 20.518], [-11.154, 3.648, 20.518], [-3.897, 4.947, 20.518], [-8.735, 7.544, 20.518], [-6.316, 3.648, 20.518], [-11.154, 6.246, 20.518]]}, "structure_relaxed_by_DFT": {"cell_angstrom": [[0.0, 5.195, 0.0], [-9.676, 0.0, 0.0], [0.0, 0.0, 26.018]], "elements": ["Zn", "Zn", "Zn", "O", "O", "O", "Zn", "Zn", "Zn", "O", "O", "O", "Zn", "Zn", "Zn", "O", "O", "O", "Zn", "Zn", "Zn", "O", "O", "O", "Zn", "Zn", "Zn", "O", "O", "O", "Zn", "Zn", "Zn", "O", "O", "O", "Cu", "Cu", "Cu", "Cu", "Cu", "Cu", "Au", "Au", "Cu", "Cu", "Cu", "Cu", "Cu", "Cu", "Au", "Au", "Cu", "Cu", "Cu", "Cu", "Cu", "Cu", "Au", "Au", "Cu", "Cu", "Cu", "Cu", "Cu", "Cu", "Au", "Au"], "positions_angstrom": [[-3.228, 0.166, 5.77], [-0.003, 0.166, 5.77], [-6.453, 0.166, 5.77], [-3.225, 1.986, 5.5], [-9.675, 1.986, 5.5], [-6.45, 1.986, 5.5], [-4.837, 2.583, 6.318], [-1.612, 2.583, 6.318], [-8.062, 2.583, 6.318], [-4.84, 4.55, 6.381], [-1.615, 4.55, 6.381], [-8.066, 4.55, 6.381], [-4.838, 0.002, 8.28], [-1.613, 0.002, 8.28], [-8.063, 0.002, 8.28], [-4.838, 1.973, 8.28], [-1.613, 1.973, 8.28], [-8.063, 1.973, 8.28], [-3.231, 2.591, 9.175], [0.006, 2.593, 9.169], [-6.45, 2.601, 9.175], [-3.222, 4.566, 9.182], [-0.003, 4.567, 9.181], [-6.451, 4.582, 9.221], [-3.193, 5.166, 11.075], [-0.037, 5.175, 11.068], [-6.443, 5.198, 11.128], [-3.273, 1.944, 11.042], [0.048, 1.952, 11.036], [-6.465, 1.977, 11.045], [-4.874, 2.588, 12.012], [-1.613, 2.498, 11.892], [-8.044, 2.626, 12.003], [-4.789, 4.568, 11.996], [-1.61, 4.45, 11.974], [-8.109, 4.613, 12.002], [-4.115, 7.351, 14.296], [-8.69, 4.996, 13.946], [-6.344, 6.14, 14.166], [-11.177, 3.849, 14.019], [-4.174, 4.851, 13.956], [-9.018, 7.63, 14.275], [-6.486, 3.465, 14.172], [-11.329, 6.396, 14.139], [-5.55, 4.923, 16.2], [-10.457, 7.552, 16.272], [-8.009, 3.659, 16.236], [-3.128, 6.232, 16.259], [-5.582, 7.545, 16.298], [-10.358, 4.942, 16.143], [-7.996, 6.227, 16.198], [-3.132, 3.683, 16.144], [-7.123, 7.546, 18.309], [-11.961, 4.948, 18.309], [-4.704, 3.649, 18.309], [-9.542, 6.247, 18.309], [-7.123, 4.948, 18.309], [-11.961, 7.546, 18.309], [-4.704, 6.247, 18.309], [-9.542, 3.649, 18.309], [-3.898, 7.546, 20.454], [-8.736, 4.948, 20.454], [-6.317, 6.247, 20.454], [-11.155, 3.649, 20.454], [-3.898, 4.948, 20.454], [-8.736, 7.546, 20.454], [-6.317, 3.649, 20.454], [-11.155, 6.247, 20.454]]}, "run_times": ["search of a film's placings with PET-MAD (68 atoms): 71 s on 16 vCPUs (AMD EPYC).", "r²SCAN+rVV10 relaxation of a slab, 5 runs (32 to 68 atoms): 49 to 226 s each on 16 vCPUs (AMD EPYC, Intel Xeon).", "r²SCAN+rVV10 levels of a slab (68 atoms): 37 s on 16 vCPUs (AMD EPYC)."]}